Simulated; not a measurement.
{"formula": "AlAs", "space_group": "F-43m", "property": "a dopant's or impurity's charge states, levels and formation energy", "of": {"defect": "Cd on Al's site"}, "series": ["Guests on Al's site in AlAs (F-43m)", "Cd on Al's site in different crystals"], "results": {"r²SCAN": {"method": {"name": "r²SCAN supercell at one k-point, searched from several starting structures in PBEsol, corrected for its size, and set against HSE06's band edges, with the energies of the states that are stable or nearly so from a larger supercell of 128 atoms", "program": "VASP 6.6.1 for the supercells and the alignment of the band edges, and our DFT code for the host's permittivities, gap in HSE06 and competing phases, with our own scripts for the search, the relaxations and the size correction", "known_error": "As it's run here, 23 levels of single acceptors were 0.20 eV from measured ones on average, or 48% of their mean depth, and mostly too deep. It gave no value for 1 more, which may be the harder ones. The tests of the method as it's run here weren't blind: the calculation, and our rules for which values count, were refined after results on those cases had been seen, though nothing was fitted to them. With earlier builds and no larger supercell, a blind test missed our pass mark on 15 acceptors, whose depths were 0.20 eV from measured ones on average (75% of the mean depth), and mostly too large. Localised holes have come out as much as 0.8 eV too deep, which for Zn in Ga₂O₃ was 108% of the measured depth. Formation energies were checked only for 8 interstitial 3d metals in Si, and were 0.43 eV (16%) from measured ones on average, and mostly too low.", "formation_energies": "They are VASP's, all lowered by 0.01 eV, which is our DFT code's difference from it on single points at a charge of −1, each with its own elements. That is because VASP's PAW files here are lighter."}, "values": {"host_band_gap_in_HSE06_eV": 2.09, "stable_charges": [0, -1], "further_charges_may_be_stable": true, "transition_levels": [{"charges": "0/-1", "rests_on": "the carrier's orbital in the distorted cell without it, which avoids self-interaction", "above_valence_band_eV": 0.52, "below_conduction_band_eV": 1.57}], "formation_energy_with_fermi_level_at_valence_band_top_eV": {"0": 0.95, "-1": 1.46}, "formation_energy_with_fermi_level_in_mid_gap_eV": 0.42, "growth_for_these_energies": {"favours_the_defect": "most", "chemical_potentials_from_elements_at_0_K_eV": {"Cd": -0.23, "Al": -1.15}, "in_equilibrium_with": ["solid CdAs₂ from the Materials Project", "solid Cd₃As₂ from the Materials Project"]}, "unpaired_electrons": {"0": 1, "-1": 0}}, "bader_charges": {"method": "Bader's partition of r²SCAN's density in our DFT code, on VASP's structures and spins, in units of e. They are usually much smaller than formal charges.", "by_the_cell's_charge": {"−1": {"guest": 0.52, "atom_that_it_replaces": 2.11, "nearest_neighbours": [{"element": "As", "count": 4, "mean_charge": -1.89, "in_the_perfect_crystal": -2.11}]}}}, "second_code": {"method": "Our DFT code repeated the stable states in r²SCAN as single points on VASP's structures and spins, with its own PAW files and its own energies of the elements. It then searched each for a lower electronic state, with the spin free and the atoms held. The structures, the band edges, any change in a larger supercell and any hydrogen-like estimate are taken from the first calculation, so those aren't checked. For a localised carrier only the closed shell at its structure was repeated, since its energy is taken from that.", "levels_above_valence_band": {"(0/−1)": {"VASP_eV": 0.52, "dft_eV": 0.51, "difference_as_percent_of_the_gap": -0.5}}, "formation_energy_from_the_elements_in_mid_gap": {"VASP_eV": 1.34, "dft_eV": 1.33, "difference_as_percent": -0.4}, "search_by_charge": {"−1": "It found no state more than 0.05 eV lower."}}}, "HSE06": {"method": {"name": "HSE06 supercell at one k-point, with the atoms relaxed from where r²SCAN left them after a search in PBEsol, and corrected for its size, with r²SCAN's changes of energy in a larger supercell of 128 atoms", "program": "Our DFT code, after the semilocal runs in VASP 6.6.1, with our own scripts for the search, the relaxations and the size correction", "known_error": "As it's run here, 22 levels of single acceptors were 0.12 eV from measured ones on average, or 29% of their mean depth. It gave no value for 2 more, which may be the harder ones. The tests of the method as it's run here weren't blind: the calculation, and our rules for which values count, were refined after results on those cases had been seen, though nothing was fitted to them. It usually binds a localised hole less deeply than the study in r²SCAN does."}, "values": {"host_band_gap_eV": 2.09, "stable_charges": [0, -1], "further_charges_may_be_stable": true, "transition_levels": [{"charges": "0/-1", "above_valence_band_eV": 0.46, "below_conduction_band_eV": 1.63, "doubt": "One of its states may have a widely spread carrier, so it is less sure"}]}}, "DD-RSH-CAM": {"method": {"name": "DD-RSH-CAM supercell at one k-point, with the atoms relaxed from where r²SCAN left them after a search in PBEsol, and corrected for its size, with r²SCAN's changes of energy in a larger supercell of 128 atoms", "program": "Our DFT code, after the semilocal runs in VASP 6.6.1, with our own scripts for the search, the relaxations and the size correction", "known_error": "As it's run here, 20 levels of single acceptors were 0.53 eV from measured ones on average, or 122% of their mean depth, and mostly too deep. We count that as a miss. It gave no value for 4 more, which may be the harder ones. The tests of the method as it's run here weren't blind: the calculation, and our rules for which values count, were refined after results on those cases had been seen, though nothing was fitted to them. Localised holes have come out over 1 eV too deep, which for Li in MgO is over 150% of the measured depth."}, "values": {"stable_charges": null, "transition_levels": null}}}, "formation_energy_from_the_elements_in_mid_gap": {"about": "The guest comes from its element at 0 K, and any atom that it replaces returns to its own, so no compound limits their chemical potentials. The Fermi level is in the middle of HSE06's gap, and each method has its own lowest charge there. The elements have r²SCAN's structures and magnetic orders in each method, but for weak moments and moves worth under 0.05 eV, and any change that r²SCAN found in a larger supercell is added in each. Unless it's noted otherwise, the r²SCAN and rev-vdW-DF2 values are VASP's, shifted by our DFT code's difference from it on single points in r²SCAN. The HSE06 value comes from the same code and supercells as its levels, with no dispersion forces. The rev-vdW-DF2 value comes from single points in VASP on r²SCAN's structures and spins, at each charge within 0.5 eV of the lowest in r²SCAN. HSE06's and rev-vdW-DF2's formation energies haven't been checked against measurements.", "r²SCAN": {"program": "VASP, shifted towards our DFT code", "charge": -1, "energy_eV": 1.33}, "HSE06": {"program": "our DFT code", "charge": -1, "energy_eV": 1.36, "by_charge_with_fermi_level_at_valence_band_top_eV": {"0": 1.94, "−1": 2.41}}, "rev-vdW-DF2": {"program": "VASP, shifted towards our DFT code", "charge": -1, "energy_eV": 1.41}, "agreement": {"on_the_sign": "they agree", "spread_eV": 0.08, "spread_as_percent_of_the_mean_size": 6}}, "explaining_quantities": {"about": "These are for the first supercell, and the charges that came out stable, except those whose energy is only an estimate. Each functional relaxes from the last one's structure, and stops once it's predicted to gain under 8 meV more (16 in r²SCAN, after its first step), so distances may be a few hundredths of an Å off its own minimum, or still the last one's. One k-point can split bonds that should be equal, by as much as 6% for a soft centre in a narrow gap, and so a splitting of that size doesn't show a real distortion. A guest's move off its site may be false too. Orbitals are Kohn–Sham ones at the supercell's one k-point, which misses the band edges, and count from that functional's own valence-band top with no correction for the cell's charge, so they aren't transition levels. The nearest atoms needn't all be bonded.", "host_band_edges_on_r²SCAN's_structure_with_the_mean_potentials_aligned": {"r²SCAN": {"valence_band_top_eV": 0.0, "conduction_band_bottom_eV": 1.81}, "HSE06": {"valence_band_top_eV": -0.24, "conduction_band_bottom_eV": 1.85}}, "host_static_permittivity_in_r²SCAN_principal_values": [10.2, 10.2, 10.2], "r²SCAN": {"moments_and_shares": "within VASP's atomic spheres", "nearest_atoms_of_the_replaced_atom_Å": {"As": [2.46, 2.46, 2.46, 2.46]}, "by_charge": {"0": {"nearest_atoms_Å": {"As": [2.56, 2.56, 2.88]}, "guest_off_its_site_Å": 0.19, "largest_move_of_a_host_atom_Å": 0.23, "percent_of_the_trapped_carrier_on_the_guest": 8}, "-1": {"nearest_atoms_Å": {"As": [2.58, 2.59]}, "guest_off_its_site_Å": 0.04, "largest_move_of_a_host_atom_Å": 0.15, "the_cell's_moment_μB": 0, "highest_filled_orbital": {"eV": 0.22, "percent_on_the_guest": 8}, "lowest_empty_orbital": {"eV": 2.4, "percent_on_the_guest": 1}}}}, "HSE06": {"moments_and_shares": "Hirshfeld's and Voronoi's, in our DFT code", "nearest_atoms_of_the_replaced_atom_Å": {"As": [2.46, 2.46, 2.46, 2.46]}, "by_charge": {"0": {"nearest_atoms_Å": {"As": [2.55, 2.55, 2.65, 2.65]}, "guest_off_its_site_Å": 0.07, "largest_move_of_a_host_atom_Å": 0.16, "the_cell's_moment_μB": 1, "moment_on_the_guest_μB": 0.08, "highest_filled_orbital": {"eV": -0.03, "percent_on_the_guest": 3}, "lowest_empty_orbital": {"eV": 0.55, "percent_on_the_guest": 8}}, "-1": {"nearest_atoms_Å": {"As": [2.57, 2.57, 2.57, 2.57]}, "guest_off_its_site_Å": 0.04, "largest_move_of_a_host_atom_Å": 0.14, "the_cell's_moment_μB": 0, "highest_filled_orbital": {"eV": 0.12, "percent_on_the_guest": 6}, "lowest_empty_orbital": {"eV": 2.71, "percent_on_the_guest": 1}}}}, "DD-RSH-CAM": {"moments_and_shares": "Hirshfeld's and Voronoi's, in our DFT code", "nearest_atoms_of_the_replaced_atom_Å": {"As": [2.46, 2.46, 2.46, 2.46]}, "by_charge": {"0": {"is_settled": false, "nearest_atoms_Å": {"As": [2.56, 2.56, 2.66, 2.66]}, "guest_off_its_site_Å": 0.06, "largest_move_of_a_host_atom_Å": 0.17, "the_cell's_moment_μB": 1, "moment_on_the_guest_μB": 0.07, "highest_filled_orbital": {"eV": -0.03, "percent_on_the_guest": 3}, "lowest_empty_orbital": {"eV": 0.76, "percent_on_the_guest": 8}}, "-1": {"is_settled": false, "no_atom_moved_in_this_functional": true, "nearest_atoms_Å": {"As": [2.58, 2.59]}, "guest_off_its_site_Å": 0.04, "largest_move_of_a_host_atom_Å": 0.15, "the_cell's_moment_μB": 0, "highest_filled_orbital": {"eV": 0.15, "percent_on_the_guest": 6}, "lowest_empty_orbital": {"eV": 2.84, "percent_on_the_guest": 1}}}}}, "structure": {"host": {"relaxed_in": "r²SCAN", "relaxed_by": "our DFT code", "cell": {"a": 5.679}, "sites": [["Al", "4a", 0, 0, 0], ["As", "4c", 0.25, 0.25, 0.25]], "starting_structure": "a measured one from the Crystallography Open Database"}, "defect_in_r²SCAN": {"supercell_vectors_Å": [[-8.518, 0.0, 8.518], [0.0, 8.518, 8.518], [-8.518, 8.518, 0.0]], "the_16_nearest_atoms_from_the_guest_by_charge_Å": {"0": [["As", -1.41, 1.36, -1.64], ["As", 1.65, 1.36, 1.41], ["As", -1.38, -1.7, 1.39], ["As", 1.64, -1.71, -1.63], ["Al", -2.74, 2.7, -0.1], ["Al", 0.11, 2.7, 2.74], ["Al", -2.73, -0.12, 2.73], ["Al", 0.08, 2.74, -2.95], ["Al", 2.96, 2.74, -0.07], ["Al", -2.76, -0.13, -2.95], ["Al", 2.96, -0.13, 2.77], ["Al", -2.78, -3.0, -0.1], ["Al", 0.11, -3.01, 2.79], ["Al", 2.93, -0.06, -2.93], ["Al", 0.06, -3.0, -2.95], ["Al", 2.96, -3.0, -0.05]], "-1": [["As", -1.5, 1.46, -1.51], ["As", 1.51, 1.46, 1.51], ["As", -1.48, -1.53, 1.49], ["As", 1.49, -1.53, -1.48], ["Al", -2.84, 2.8, -0.02], ["Al", -0.01, 2.8, -2.84], ["Al", 0.03, 2.8, 2.85], ["Al", 2.85, 2.8, 0.03], ["Al", -2.84, -0.03, -2.84], ["Al", -2.84, -0.07, 2.85], ["Al", 2.85, -0.07, -2.84], ["Al", 2.85, -0.03, 2.85], ["Al", -2.83, -2.88, 0.03], ["Al", 0.03, -2.88, -2.83], ["Al", -0.01, -2.88, 2.84], ["Al", 2.84, -2.88, -0.02]]}}}, "notes": {"on all the methods": ["Charges from +1 to −1 were calculated, in a supercell of 54 atoms whose images lie 12.0 Å apart. There, at one mean-value k-point, away from Γ, VASP relaxed 29 defect structures with PBEsol, and then, with r²SCAN, the best at each charge that the defect held. A relaxation stops, often at its first step in the second functional, once it is predicted to gain under 4 meV more in the first or 8 meV in the second (16 after its first step), and that gain is counted. One that runs out of steps may have up to 50 meV left. The size correction (after Kumagai and Oba) uses a static permittivity of 10.3. Of the structures in PBEsol, 20 began from random distortions, at charges of +1, 0 and −1, and one of these came to no usable end. Where PBEsol left other forms near the best there, the lowest few were relaxed in r²SCAN too. That stage found no clearly lower state that is counted.", "Every value leaves out spin–orbit coupling, which in r²SCAN narrows the host's gap by 0.09 eV (5%).", "The host was relaxed with its symmetry kept. On a coarser k-mesh that both codes took, VASP's gap with the supercell's PAW files differs from our DFT code's in HSE06 by +0.011 eV (+0.5%), and in DD-RSH-CAM by +0.055 eV (+2.5%). The conduction-band bottom is set by our DFT code's gap, so depths below it from VASP's cells would change by as much against VASP's own.", "DD-RSH-CAM's share of exact exchange comes from the electronic permittivity in r²SCAN, and wasn't made self-consistent. Fitted to the screening in the random-phase approximation on r²SCAN's bands, its inverse range is 1.19 Å⁻¹.", "The search can still miss a lower structure. In 91 settled defects of a random sample, twelve further random starting structures at each charge that they held lowered the least energy at some Fermi level by over 0.1 eV in 11, in r²SCAN's first supercell. The median of those falls was 0.4 eV (17% of the gap), and the largest 1.9 eV. Counting unstable charges too, 27 of 424 states fell by over 0.1 eV. This record's values include no such further random structures.", "To scale any error here, 0.1 eV is 4.8% of this crystal's gap in HSE06. The tests and other runs of ours that the methods' notes cite mostly used earlier builds of the programs."], "on r²SCAN": ["Aligned by the mean electrostatic potential, HSE06's valence-band top lies 0.24 eV below r²SCAN's, and its conduction-band bottom 0.05 eV above r²SCAN's, whose gap is 1.81 eV with the supercell's settings. Unless it is said below, a deep level stays put while those edges move, so its depth changes by that edge's shift.", "With r²SCAN, VASP also relaxed the states that are stable or nearly so in a larger supercell, of 128 atoms whose images lie 16.1 Å apart, and corrected them likewise. That changed their energies by +0.04 eV at 0, +0.06 eV at 0 with the hole trapped and −0.06 eV at −1. The results include those changes, while the structures are the first cell's. Any other charge takes the change of the nearest one that was repeated without a trapped carrier. Counting from the valence-band top, the first cell alone gave (0/−1) at 0.63 eV. A still larger cell might move (0/−1) by up to as much again, either way.", "At the level (0/−1) the hole is localised on a single As (one with 3 Al and 1 Cd neighbours), though it is at the point of spreading. Its energy is taken from the orbital that it empties, in the distorted cell with that orbital filled, since r²SCAN would spread it out, and moves with the valence-band top from r²SCAN to HSE06. It isn't known whether the defect can turn positive, since no starting structure put a second hole into the first one's distortion.", "At a charge of −1, it has 4 As at 2.59 Å, where Al had 4 As at 2.46 Å. At a charge of 0 the defect has the localised hole. 37% of its orbital is on one As, with 25% in all on two more As and 8% on one Cd nearby. The first As's 3 bonds to Al, of 2.41 Å, lengthen by between 0.02 and 0.06 Å, and its bond to Cd, of 2.60 Å, lengthens by 0.28 Å. The As moves 0.18 Å relative to those neighbours.", "The following capture's numbers are only for information, and aren't settled, since the carrier is loosely trapped, and in an earlier test in GaN such a one's emission came out 0.8 eV too low, or 23% of its gap. At a charge of 0 the defect can capture an electron from the conduction-band bottom, which frees 1.57 eV. Its luminescence isn't settled, since its relaxation energy depends too much on the supercell, so these numbers are only for information. The atoms then move, by 2.6 amu^½ Å in mass-weighted distance, and give 0.18 eV to phonons, so the emission peaks at 1.40 eV. That relaxation includes its change of −0.29 eV from the first supercell to the larger one in r²SCAN. Of the first supercell's 0.47 eV, 0.07 eV is the correction for the cell's size, mostly for the ions' polarisation beyond it. The motion and its forces are only those within the cell. By the forces that set off that motion, the phonons' mean energy is 31 meV, and so the Huang–Rhys factor is 5.8. That makes the band 0.17 eV wide at half its height in the cold, and 0.24 eV at 300 K. The two states' parabolas cross 2.8 eV up, which is the classical barrier to capture without light. Any error in HSE06's gap passes into these energies.", "With the Fermi level less than 0.63 eV below the conduction-band bottom its energy is below zero, so it would form until it had pushed the Fermi level back.", "In GaN, two holes that spread as far over their neighbours as this one still came out about 0.2 eV too deep, or 6% of its gap, in the larger supercell.", "The chemical potentials rest on energies at 0 K in r²SCAN, by our DFT code, of the elements, the host and any competing phases, each relaxed within its symmetry and searched for lower magnetic states in small cells. Those phases were picked from lists of known and predicted crystals by earlier calculations and learned potentials' estimates, so one may have been missed. Unmeasured cells that seem to be only the host with a little of the guest weren't counted.", "Only the nearest neighbours are listed, so longer bonds may be left out."], "on HSE06": ["Our DFT code then relaxed the perfect cell and four of the defect's structures in HSE06, on the same lattice. The perfect cell's atoms hardly moved. The valence-band top is the perfect cell's highest level, moved by HSE06's step from its k-point to the true top, and the gap of 2.1 eV is HSE06's by our DFT code.", "At each structure's end our DFT code searched for a lower electronic state, with the net spin free. The atoms were held in that search, so it can miss a state that is lower only once they have moved. For the states that count it found none more than 0.03 eV lower.", "With r²SCAN, VASP also relaxed the states that are stable or nearly so in a larger supercell, of 128 atoms whose images lie 16.1 Å apart, and corrected them likewise. That changed their energies by +0.06 eV at 0 and −0.06 eV at −1. HSE06 wasn't run in that cell, and its energies at those charges are given the same changes. A still larger cell might move a level by up to as much again, either way. Any other charge takes the change of the nearest one that was repeated without a trapped carrier. Where its own hole is spread and not trapped, that state takes the change of the one without it.", "As the Fermi level rises through the gap, the defect's charge goes from 0 to −1. (0/−1) lies 0.46 eV above the valence-band top and 1.63 eV below the conduction-band bottom. No positive state was found to be stable in the gap (but no starting structure put a second hole into the first one's distortion).", "Counting from the valence-band top, the study from r²SCAN's energies, in the same gap, has (0/−1) at 0.52 eV. That study's energy at a charge of 0 isn't plain r²SCAN's, whose self-interaction tends to spread a carrier. The trapped hole's energy is taken from its orbital, as calculated in the same structure without that carrier.", "At a charge of −1, it has 4 As at 2.57 Å, where Al had 4 As at 2.46 Å. At a charge of 0, with one unpaired electron and 55% of the atoms' spin on three As, it has 4 As at 2.55 to 2.65 Å, where Al had 4 As at 2.46 Å.", "The defect's own relaxation in HSE06 gained 0.01 eV at 0 and 0.00 eV at −1. At a charge of 0 a carrier has a wide orbital, which in so small a cell gains up to 0.11 eV too much by exchange with itself, so it may be bound that much less. With self-interaction taken out, the study in r²SCAN traps a hole 0.52 eV from the valence-band top, at a charge of 0. Methods can differ by half an eV or more on such a carrier, even on one structure.", "The following capture's numbers are only for information, and aren't settled, since a carrier has a wide orbital, which so small a cell confines. At a charge of 0 the defect can capture an electron from the conduction-band bottom, which frees 1.63 eV. The atoms then move, by 1.4 amu^½ Å in mass-weighted distance, and give 0.17 eV to phonons, so the emission peaks at 1.45 eV. Of that relaxation, 0.04 eV is the correction for the cell's size, mostly for the ions' polarisation beyond it. The motion and its forces are only those within the cell. By the forces that set off that motion, the phonons' mean energy is 37 meV, and so the Huang–Rhys factor is 4.7. That makes the band 0.19 eV wide at half its height in the cold, and 0.24 eV at 300 K. The two states' parabolas cross 3.0 eV up, which is the classical barrier to capture without light. Any error in HSE06's gap passes into these energies.", "These further numbers aren't settled. A state at a charge of +1 isn't counted, since a carrier is held only weakly or loosely, and a distortion that wasn't calculated might trap it. If it is counted, then by HSE06's own states, at +1, 0 and −1, the uncounted state at a charge of +1 misses being stable by 0.09 eV. The energy of so spread a hole depends on the cell. At its one k-point, the perfect crystal's highest filled level lies 0.12 eV below the valence-band top, and the hole gains up to 0.11 eV by exchange with itself.", "Only the nearest neighbours are listed, so longer bonds may be left out."], "on DD-RSH-CAM": ["Our DFT code then relaxed the perfect cell and four of the defect's structures in DD-RSH-CAM, on the same lattice. The perfect cell's atoms hardly moved. The valence-band top is the perfect cell's highest level, moved by DD-RSH-CAM's step from its k-point to the true top, and the gap of 2.2 eV is DD-RSH-CAM's by our DFT code. DD-RSH-CAM's share of exact exchange falls from 100% at short range to 12% at long range, which is the inverse of the crystal's electronic permittivity, and is half way between at 0.4 Å.", "At each structure's end our DFT code searched for a lower electronic state, with the net spin free. The atoms were held in that search, so it can miss a state that is lower only once they have moved. For the states that count it found none more than 0.03 eV lower.", "With r²SCAN, VASP also relaxed the states that are stable or nearly so in a larger supercell, of 128 atoms whose images lie 16.1 Å apart, and corrected them likewise. That changed their energies by +0.06 eV at 0 and −0.06 eV at −1. DD-RSH-CAM wasn't run in that cell, and its energies at those charges are given the same changes. A still larger cell might move a level by up to as much again, either way. Any other charge takes the change of the nearest one that was repeated without a trapped carrier. Where its own hole is spread and not trapped, that state takes the change of the one without it.", "Its levels in DD-RSH-CAM aren't settled, since at a charge of 0 a carrier has a wide orbital, which in so small a cell gains up to 0.2 eV too much by exchange with itself.", "Counting from the valence-band top, the study from r²SCAN's energies, in HSE06's gap of 2.1 eV, has (0/−1) at 0.52 eV. That puts (0/−1) 1.57 eV below HSE06's conduction-band bottom. That study's energy at a charge of 0 isn't plain r²SCAN's, whose self-interaction tends to spread a carrier. The trapped hole's energy is taken from its orbital, as calculated in the same structure without that carrier.", "These further numbers aren't settled. A state at a charge of +1 isn't counted, since a carrier is held only weakly or loosely, and a distortion that wasn't calculated might trap it. If it is counted, then by DD-RSH-CAM's own states, at +1, 0 and −1, (+1/0) lies 0.02 eV above the valence-band top, and (0/−1) lies 0.57 eV above the valence-band top. The energy of so spread a hole depends on the cell. At its one k-point, the perfect crystal's highest filled level lies 0.12 eV below the valence-band top, and the hole gains up to 0.21 eV by exchange with itself."]}, "run_times": ["HSE06 single point, with a search for lower states, in our DFT code, 2 runs (54 atoms): 105 to 133 s each on 8 vCPUs (AMD EPYC, Intel Xeon).", "HSE06 relaxation, with a search for lower states, in our DFT code, 5 runs (54 atoms): 56 to 1,221 s each on 8 vCPUs (AMD EPYC, Intel Xeon).", "HSE06 band edges of the host in our DFT code (2 atoms): 4 s on 16 vCPUs (AMD EPYC).", "DD-RSH-CAM single point, with a search for lower states, in our DFT code (54 atoms): 137 s on 8 vCPUs (AMD EPYC).", "DD-RSH-CAM relaxation, with a search for lower states, in our DFT code, 5 runs (54 atoms): 70 to 1,654 s each on 8 vCPUs (AMD EPYC, Intel Xeon).", "DD-RSH-CAM band edges of the host in our DFT code (2 atoms): 8 s on 16 vCPUs (AMD EPYC).", "HSE06 single point of a reference in our DFT code, 2 runs (1 to 2 atoms): 11 to 17 s each on 8 vCPUs (AMD EPYC).", "r²SCAN single point, with a search for lower states, in our DFT code, 3 runs (54 atoms): 31 to 54 s each on 8 vCPUs (AMD EPYC).", "r²SCAN single point of a reference in our DFT code, 2 runs (1 to 2 atoms): 2 to 5 s each on 8 vCPUs (AMD EPYC)."]}